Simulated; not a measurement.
{"film": "amorphous In–Ga–Zn oxide (In:Ga:Zn = 5:1:6)", "defect": "one added H", "method": "Plane-wave PAW DFT in VASP 6.6.1, with the potentials In_d, Ga_d_GW, Zn, O and H, at 450 eV, in a periodic amorphous cell of about 72 metal atoms, made self-consistent at the one k-point (¼, ¼, ¼). Each run begins with a rough one in PBEsol, which in a charged cell gives a BRMIX warning, as it starts from neutral atoms. Every run is a single point at a structure that r²SCAN relaxed in our DFT code, in a cell that a learned potential had quenched. A defect's structure is a minimum from a search about one site. It needn't be the lowest there, nor its charge the stable one. The cell has one defect for about 100 O, and a uniform background cancels any charge. Its O are matched to the perfect film's by the least movement, which also names any vacant site, and a distance from the defect is from the nearest of that site and its H. The O K edge is the absorption of X-rays by one O's 1s electron, in the dipole approximation, as the mean of three polarisations. The cell is made self-consistent, without spin, with a whole 1s electron or half of one taken from that O and from the cell, in the meta-GGA r²SCAN or LAK. With that density held, the empty levels are found at four special k-points. A line's energy is its level, plus the cost in total energy of the whole hole in the same functional, plus one constant for each method, which puts crystalline ZnO's highest peak at 537.6 eV, the median of seven published spectra, which span 1.1 eV. Lines are Gaussians, 1 eV wide at half height, and there are no vibrations or excitations of a second electron. Everything is for 528 to 548 eV. The edge is where the cross-section first reaches 0.25 Mb, the mean energy is weighted by it, and a peak is a maximum that stands out by 3% of the highest. An initial-state shift is the depth of r²SCAN's 1s level with no hole, less the mean in the perfect cell. For that, the levels of the half of the atoms that lie furthest from the defect are aligned with the perfect cell's. The O is the hydroxyl's, or at a vacancy the one within 4 Å whose level the vacancy changes most, up or down. It's compared with the O at the same site of the perfect film. A film's spectrum would be the mean over all its O. The initial-state shifts aren't corrected for the charged defect's periodic images or background. In, Ga and Zn count as bonded to O within 2.65, 2.35 and 2.5 Å, and to H within 2.45, 2.2 and 2.25, and H to O within 1.3.", "film's_making": "The film is modelled by 7 cubic, periodic and stoichiometric cells of 162 atoms, with no surface and no hydrogen of their own. A learned potential cooled each from a melt, at 10 K/ps from 1,900 to 700 K, at no pressure. 1 more of this film's cells was dropped for beginning to crystallise. r²SCAN relaxed the cells to zero pressure, though a cube keeps a shear stress of about 1 GPa, and aged them: it put a vacancy (neutral, and +2) or a proton at each O, or a hydride beside each metal atom, relaxed, undid that and relaxed again, and kept any form that was over 0.04 eV lower with no O–O or metal–metal bond. A wider search can still find lower ones. A sputtered or ALD film isn't made so, and its structure may differ.", "known_errors": "At three sites in r²SCAN with a whole hole, a 3×3×3 mesh in place of the four k-points changed the cross-section by 1% on average, and moved the edge and peaks by at most 0.1 eV, though a faint peak can come or go. No larger cell was tried, and no second code has repeated a spectrum.", "lab_check": "Six measured peaks of crystalline β-Ga₂O₃, In₂O₃ and Mg(OH)₂ were compared with our nearest ones. On the scale that we had fixed beforehand, from the highest peaks of ZnO and MgO, r²SCAN's with a whole hole were 1.0 eV off on average, or 30% of the peaks' spacing, which misses our bar of 15%. That matched different peaks of MgO, so after seeing the spectra we set the scale here on ZnO alone. On it the miss is 0.5 eV (15%) with a whole hole in either functional, which is no fresh test. Half a hole does as well on the oxides, but gives no separate first peak in the hydroxide. The heights weren't checked, and we found no measured spectrum of a film like these or of a defect.", "series": "O K edges: added H atoms in amorphous In–Ga–Zn oxide (In:Ga:Zn = 5:1:6)", "cell": {"name": "cell 1, site 149", "atoms_with_no_defect": "In30 Ga6 Zn36 O90", "side_Å": 12.66, "film's_density_g/cm³": 6.14}, "charge": "+1", "hydrogen_is": "a hydroxyl", "atoms_within_4_Å_of_the_defect_or_described_below,_by_their_numbers_in_this_cell,_xyz_in_Å": "H 162: 0.00 0.00 0.00; O 148: -0.79 0.58 0.15; O 83: 1.24 -1.00 -0.67; In 10: 0.72 -0.04 -2.42; O 90: 1.45 2.09 0.55; In 11: -2.55 -0.30 -0.70; In 25: -1.34 0.43 2.27; Zn 63: 2.49 -0.93 0.80; O 136: -1.34 -0.72 -2.47; Zn 39: -0.26 2.95 0.60; Zn 44: 0.62 -2.81 -0.98; O 104: -0.74 -3.17 0.25; O 85: -2.92 -0.74 1.36; O 149: 0.57 1.09 3.23; O 129: -0.64 -1.52 3.09; Zn 40: 1.25 -0.81 3.23; O 94: 1.78 -2.43 1.91; O 115: -1.77 2.60 1.96; In 2: 2.43 2.65 -1.16; O 79: 2.26 1.33 -2.78; O 99: -1.71 3.35 -0.78; O 82: 3.01 0.06 2.43; In 26: 2.35 2.06 2.42", "O": "atom 148", "is": "a hydroxyl's O", "neighbours_(and_how_many_O_each_metal_has)": "In at 2.14 Å (5 O), In at 2.20 Å (6 O), Zn at 2.47 Å (5 O); H at 0.994 Å", "from_the_defect_Å": 0.99, "in_the_perfect_film": "In at 2.15 Å (6 O), In at 2.17 Å (5 O), In at 2.22 Å (6 O), Zn at 2.34 Å (5 O)", "moved_from_there_Å": 1.2, "initial-state_shift_in_r²SCAN_eV": 0.63, "of_which_the_change_from_the_perfect_film_eV": 0.82, "absorption_in_the_perfect_film": {"cross-section_in_Mb_at_every_0.5_eV_from_528_eV": {"r²SCAN, whole hole": "0.00 0.00 0.00 0.01 0.02 0.07 0.19 0.41 0.71 0.98 1.05 0.87 0.72 0.68 0.61 0.57 0.56 0.57 0.61 0.64 0.63 0.60 0.62 0.63 0.63 0.58 0.48 0.41 0.36 0.32 0.33 0.35 0.34 0.33 0.34 0.34 0.34 0.34 0.32 0.28 0.28", "r²SCAN, half a hole": "0.00 0.00 0.01 0.02 0.06 0.15 0.29 0.48 0.72 0.96 1.05 1.02 0.95 0.80 0.72 0.69 0.69 0.71 0.76 0.76 0.72 0.77 0.77 0.75 0.76 0.71 0.62 0.51 0.44 0.43 0.43 0.41 0.39 0.39 0.40 0.39 0.39 0.37 0.33 0.31 0.30", "LAK, whole hole": "0.00 0.00 0.00 0.01 0.03 0.08 0.22 0.44 0.70 0.95 0.99 0.84 0.73 0.68 0.59 0.55 0.53 0.54 0.58 0.61 0.61 0.57 0.59 0.61 0.62 0.57 0.48 0.41 0.35 0.31 0.33 0.35 0.33 0.32 0.33 0.34 0.33 0.33 0.31 0.28 0.27"}, "peaks_in_eV_(and_Mb)": {"r²SCAN, whole hole": "532.8 (1.06), 537.7 (0.64), 539.8 (0.63)", "r²SCAN, half a hole": "533.0 (1.05), 537.2 (0.77), 538.7 (0.78)", "LAK, whole hole": "532.8 (1.01), 537.7 (0.62), 539.9 (0.62), 543.4 (0.35)"}, "edge_eV": {"r²SCAN, whole hole": 531.15, "r²SCAN, half a hole": 530.89, "LAK, whole hole": 531.09}, "mean_energy_eV": {"r²SCAN, whole hole": 538.03, "r²SCAN, half a hole": 538.06, "LAK, whole hole": 538.02}}, "absorption_with_the_defect": {"cross-section_in_Mb_at_every_0.5_eV_from_528_eV": {"r²SCAN, whole hole": "0.00 0.00 0.00 0.00 0.00 0.00 0.00 0.02 0.06 0.15 0.34 0.60 0.85 0.84 0.62 0.54 0.56 0.57 0.56 0.66 0.88 1.07 1.00 0.99 1.21 1.23 0.98 0.77 0.64 0.53 0.43 0.37 0.32 0.31 0.33 0.32 0.30 0.29 0.33 0.36 0.35", "r²SCAN, half a hole": "0.00 0.00 0.00 0.00 0.00 0.00 0.01 0.04 0.11 0.20 0.35 0.59 0.84 0.84 0.73 0.62 0.50 0.44 0.45 0.51 0.56 0.64 0.70 0.76 1.00 1.47 1.79 1.60 1.22 0.86 0.63 0.50 0.44 0.43 0.40 0.37 0.35 0.37 0.40 0.40 0.42", "LAK, whole hole": "0.00 0.00 0.00 0.00 0.00 0.00 0.00 0.02 0.05 0.14 0.31 0.56 0.82 0.87 0.66 0.55 0.58 0.60 0.57 0.64 0.85 1.06 0.99 0.90 1.08 1.19 0.99 0.77 0.64 0.54 0.45 0.38 0.34 0.32 0.33 0.33 0.30 0.29 0.32 0.35 0.35"}, "peaks_in_eV_(and_Mb)": {"r²SCAN, whole hole": "534.2 (0.89), 538.6 (1.08), 540.3 (1.27)", "r²SCAN, half a hole": "534.2 (0.87), 541.0 (1.79)", "LAK, whole hole": "534.3 (0.89), 536.3 (0.60), 538.6 (1.07), 540.4 (1.20)"}, "edge_eV": {"r²SCAN, whole hole": 532.79, "r²SCAN, half a hole": 532.68, "LAK, whole hole": 532.85}, "mean_energy_eV": {"r²SCAN, whole hole": 539.4, "r²SCAN, half a hole": 539.92, "LAK, whole hole": 539.42}}, "change_from_the_perfect_film_eV": {"edge": {"r²SCAN, whole hole": 1.64, "r²SCAN, half a hole": 1.79, "LAK, whole hole": 1.76}, "mean energy": {"r²SCAN, whole hole": 1.37, "r²SCAN, half a hole": 1.86, "LAK, whole hole": 1.4}}, "run_times": ["r²SCAN ground state, with core levels and field gradients, in VASP, 2 runs (162 to 163 atoms): 756 to 847 s each on 16 vCPUs (AMD EPYC).", "r²SCAN single point with a core hole, and its absorption at that density, in VASP, 2 runs (162 to 163 atoms): 1,967 to 2,259 s each on 16 vCPUs (AMD EPYC).", "r²SCAN single point with half a core hole, and its absorption at that density, in VASP, 2 runs (162 to 163 atoms): 1,865 to 1,961 s each on 16 vCPUs (AMD EPYC).", "LAK single point with a core hole, and its absorption at that density, in VASP, 2 runs (162 to 163 atoms): 1,941 to 1,944 s each on 16 vCPUs (AMD EPYC, Intel Xeon).", "LAK ground state, with core levels and field gradients, in VASP, 2 runs (162 to 163 atoms): 500 to 541 s each on 16 vCPUs (AMD EPYC)."]}